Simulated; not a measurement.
{"material": "amorphous Al₅₃B₄₇ oxynitride with 15% N", "family": "silicate glasses and oxynitrides", "design": {"base": "Al", "second": "B", "second_percent": 47, "third": null, "third_percent": 0, "fourth": null, "fourth_percent": 0, "nitrogen": 15}, "nominal_atomic_percent": {"Al": 22.13, "B": 19.62, "N": 8.74, "O": 49.51}, "method": "One cell of this glass, which learned potentials quenched from the melt and DFT then relaxed. One cell's values scatter about the glass's. Springs kept the hot anions from pairing. So fast a quench leaves more disorder than a real glass has, and the composition may really crystallise or unmix. VASP then calculated the cells in r²SCAN+rVV10 at one k-point, without spin. A cell counts as relaxed if no force is over 0.15 eV/Å. A learned potential proposes how the ions follow a strain or a field, and directions in which it slides are pinned. That can leave one cell's modulus a fifth too high. The moduli are Voigt's averages, an upper bound. Neighbours are counted within 1.32 times the cation's usual distance to its three nearest anions, and their means are over the cations. The mean bond length averages each kind of bond's median. The formation energy is from the elements' crystals and molecules, whose runs had their own cutoff and k-meshes, with no correction. The electrons' responses are plain r²SCAN's. The spectrum is of independent electrons on a finer mesh, with the empty bands raised by HSE06's shift. Tauc's line is fitted where α is 30,000 to 200,000 per cm, and no gap is given where it ends well below the cells' lowest transitions. The index is at 633 nm, from ε∞ in a finite field, with that spectrum's dispersion.", "check_against_measurements": {"summary": "Against measurements on dense films and bulk glasses of oxides and oxynitrides, this method's mean error, and its root-mean-square error in a change, were: density 1% low and 5% (45 cases); Young's modulus 18% low and 21% (29 cases); index 1% high and 3% (34 cases); dielectric constant κ 3% low and 37% (76 cases); Tauc gap 13% low and 23% (31 cases, and 1 with no value). Over amorphous materials of all sorts, they were 1% high and 2% for 50 bond lengths, and 1% high and 13% for 53 coordination numbers. No formation energy or thermal conductivity was compared.", "properties": {"density": {"bar": "met", "least_change_taken_as_resolved": "12%"}, "Young's modulus": {"bar": "missed, with an error in a change of 21% (23% among films), against a bar of 11% and 64% for predicting no change", "least_change_taken_as_resolved": "26%"}, "refractive index": {"bar": "missed, with an error in a change of 4.1% among films, against a bar of 3.5% and 19% for predicting no change", "least_change_taken_as_resolved": "7%"}, "dielectric constant κ": {"bar": "missed, with an error in a change of 37% (45% among films), against a bar of 15% and 90% for predicting no change", "least_change_taken_as_resolved": "45%"}, "Tauc gap": {"bar": "missed, with an error in a change of 23%, against a bar of 9% and 39% for predicting no change", "least_change_taken_as_resolved": "26%"}, "mean bond length": {"bar": "missed, with an error in a change of 2.7% among films, against a bar of 2% and 22% for predicting no change", "least_change_taken_as_resolved": "4%"}, "mean coordination number": {"bar": "missed, with an error in a change of 13% (15% among films), against a bar of 10% and 69% for predicting no change", "least_change_taken_as_resolved": "17%"}}}, "atoms_in_the_cell": {"Al": 22, "B": 21, "N": 9, "O": 51}, "density_g_per_cm3": 2.53, "youngs_modulus_gpa": 92.593, "mean_coordination": 3.791, "mean_bond_length_angstrom": 1.65, "formation_energy_ev_per_atom": -2.581, "static_dielectric_constant": 6.225, "refractive_index": 1.631, "tauc_gap_ev": 6.272, "bulk_modulus_gpa": 73.515, "shear_modulus_gpa": 35.887, "electronic_dielectric_constant": 2.62, "hse06_gap_between_levels_at_gamma_ev": 5.309, "failures": [], "structure_from_the_learned_potential": {"cubic_cell_side_angstrom": 10.507, "positions_angstrom": {"Al": [[7.812, 9.486, 4.886], [0.702, 2.18, 5.596], [1.629, 7.052, 4.933], [4.23, 6.74, 8.624], [8.614, 8.363, 2.218], [7.812, 9.383, 9.803], [0.56, 3.025, 8.61], [4.507, 1.292, 2.356], [3.203, 5.441, 6.37], [1.204, 7.221, 2.056], [0.131, 4.789, 4.228], [8.58, 4.049, 6.81], [6.656, 5.82, 2.869], [3.177, 8.811, 6.882], [8.319, 6.572, 4.925], [4.003, 5.903, 1.496], [9.43, 0.793, 2.997], [8.217, 3.063, 10.007], [1.954, 5.58, 9.874], [2.451, 9.941, 4.44], [1.646, 9.848, 9.378], [0.608, 4.241, 1.119]], "B": [[1.991, 0.763, 7.026], [8.659, 7.067, 8.051], [2.898, 3.285, 1.786], [4.653, 4.343, 8.253], [6.419, 2.798, 8.124], [4.205, 5.37, 4.27], [6.771, 0.782, 6.697], [6.014, 8.01, 1.026], [5.166, 9.162, 9.629], [6.112, 4.667, 5.438], [5.279, 9.855, 5.373], [0.54, 7.529, 8.462], [3.455, 8.451, 0.844], [0.657, 9.496, 2.387], [0.002, 5.503, 6.746], [8.945, 1.401, 5.679], [9.967, 0.9, 9.83], [8.817, 4.215, 1.893], [6.901, 5.166, 8.338], [1.792, 1.146, 2.401], [7.16, 1.726, 1.617]], "N": [[0.554, 0.39, 2.301], [4.673, 4.686, 5.416], [7.882, 0.536, 5.837], [2.985, 0.617, 3.014], [9.485, 5.303, 5.609], [5.551, 5.464, 8.456], [4.867, 8.723, 0.527], [7.447, 3.812, 8.51], [2.492, 10.256, 7.816]], "O": [[9.258, 4.055, 0.568], [5.078, 3.05, 8.186], [0.837, 6.04, 0.766], [6.234, 9.905, 9.36], [8.229, 8.028, 8.832], [1.734, 2.488, 1.859], [9.002, 0.041, 10.206], [3.956, 9.481, 5.345], [1.187, 3.529, 4.705], [9.605, 2.178, 9.31], [10.013, 4.251, 2.64], [9.899, 1.215, 4.656], [10.026, 6.867, 7.684], [4.423, 8.519, 8.674], [3.076, 7.431, 1.775], [1.571, 8.839, 3.166], [2.459, 9.124, 0.263], [1.873, 0.76, 5.601], [8.396, 1.884, 2.212], [6.986, 2.246, 0.379], [3.63, 7.071, 6.967], [6.177, 1.034, 2.286], [4.136, 2.829, 1.673], [2.593, 4.616, 1.728], [1.79, 8.594, 5.643], [6.12, 9.333, 4.49], [9.394, 2.472, 6.41], [1.346, 2.018, 7.37], [3.317, 4.67, 8.003], [0.793, 0.777, 9.875], [10.345, 4.407, 7.675], [6.751, 5.721, 4.688], [1.301, 3.911, 9.954], [7.574, 4.489, 2.242], [5.564, 0.191, 6.43], [7.888, 5.963, 7.721], [1.316, 5.817, 6.239], [3.644, 6.022, 10.232], [6.916, 1.59, 7.785], [10.35, 8.492, 1.74], [8.129, 6.957, 3.115], [8.429, 8.093, 5.662], [3.093, 6.149, 4.504], [1.643, 6.784, 8.689], [6.957, 3.821, 6.035], [8.604, 9.747, 3.286], [0.684, 6.409, 3.587], [4.814, 5.34, 3.023], [0.358, 8.753, 8.895], [5.835, 6.741, 1.492], [7.352, 8.523, 0.926]]}}, "structure_relaxed_by_dft": {"cubic_cell_side_angstrom": 10.498, "positions_angstrom": {"Al": [[7.824, 9.467, 4.879], [0.712, 2.186, 5.591], [1.633, 7.065, 4.928], [4.201, 6.722, 8.605], [8.61, 8.357, 2.206], [7.811, 9.382, 9.795], [0.564, 3.032, 8.606], [4.494, 1.28, 2.361], [3.178, 5.427, 6.351], [1.2, 7.208, 2.06], [0.138, 4.793, 4.238], [8.571, 4.049, 6.817], [6.645, 5.83, 2.872], [3.191, 8.812, 6.886], [8.306, 6.566, 4.927], [4.014, 5.914, 1.488], [9.422, 0.797, 2.995], [8.21, 3.048, 9.998], [1.943, 5.572, 9.895], [2.446, 9.938, 4.441], [1.666, 9.867, 9.364], [0.612, 4.205, 1.143]], "B": [[2.006, 0.779, 7.02], [8.651, 7.066, 8.04], [2.9, 3.29, 1.778], [4.645, 4.332, 8.246], [6.417, 2.782, 8.113], [4.198, 5.376, 4.261], [6.785, 0.753, 6.704], [6.007, 8.023, 1.021], [5.15, 9.158, 9.604], [6.099, 4.653, 5.438], [5.291, 9.806, 5.369], [0.549, 7.536, 8.442], [3.445, 8.456, 0.841], [0.659, 9.49, 2.376], [10.49, 5.519, 6.75], [8.944, 1.408, 5.668], [9.967, 0.905, 9.815], [8.799, 4.197, 1.909], [6.889, 5.158, 8.346], [1.777, 1.148, 2.392], [7.142, 1.709, 1.62]], "N": [[0.542, 0.392, 2.275], [4.661, 4.684, 5.402], [7.892, 0.527, 5.83], [2.964, 0.626, 3.014], [9.472, 5.301, 5.612], [5.539, 5.46, 8.458], [4.856, 8.726, 0.516], [7.435, 3.806, 8.511], [2.526, 10.277, 7.812]], "O": [[9.253, 4.018, 0.584], [5.071, 3.038, 8.158], [0.825, 6.015, 0.787], [6.234, 9.879, 9.329], [8.24, 8.017, 8.843], [1.714, 2.512, 1.854], [9.008, 0.04, 10.196], [3.958, 9.468, 5.329], [1.212, 3.546, 4.712], [9.593, 2.178, 9.283], [9.993, 4.24, 2.666], [9.904, 1.232, 4.642], [10.021, 6.865, 7.661], [4.397, 8.508, 8.648], [3.065, 7.428, 1.766], [1.568, 8.836, 3.17], [2.448, 9.141, 0.268], [1.871, 0.766, 5.592], [8.37, 1.894, 2.236], [6.983, 2.209, 0.366], [3.617, 7.059, 6.942], [6.159, 1.007, 2.284], [4.131, 2.807, 1.655], [2.613, 4.625, 1.733], [1.786, 8.603, 5.652], [6.134, 9.278, 4.483], [9.387, 2.484, 6.397], [1.349, 2.037, 7.361], [3.312, 4.675, 7.99], [0.806, 0.801, 9.861], [10.324, 4.413, 7.686], [6.744, 5.714, 4.692], [1.303, 3.903, 9.956], [7.554, 4.495, 2.24], [5.59, 0.134, 6.443], [7.879, 5.956, 7.721], [1.311, 5.824, 6.229], [3.639, 6.02, 10.224], [6.926, 1.573, 7.789], [10.344, 8.476, 1.732], [8.116, 6.964, 3.12], [8.427, 8.08, 5.684], [3.082, 6.151, 4.491], [1.631, 6.771, 8.711], [6.946, 3.807, 6.041], [8.612, 9.735, 3.283], [0.673, 6.411, 3.596], [4.816, 5.354, 3.016], [0.384, 8.778, 8.834], [5.832, 6.75, 1.485], [7.347, 8.532, 0.921]]}}, "run_times": ["melt and quench on the learned potential PET-MAD-S 1.6 (with VASP's single points, to correct its pressure), 6 runs (103 atoms): 4,595 to 6,765 s each on 4 vCPUs (AMD EPYC, Intel Xeon).", "r²SCAN+rVV10 relaxation in VASP, 6 runs (103 atoms): 263 to 413 s each on 16 vCPUs (AMD EPYC, Intel Xeon).", "r²SCAN response to a field in VASP, 4 runs (103 atoms): 659 to 1,118 s each on 16 vCPUs (AMD EPYC, Intel Xeon).", "r²SCAN+rVV10 force constants in VASP, 4 runs (103 atoms): 462 to 672 s each on 16 vCPUs (AMD EPYC, Intel Xeon).", "r²SCAN+rVV10 elastic constants in VASP, 6 runs (103 atoms): 606 to 1,034 s each on 16 vCPUs (AMD EPYC).", "HSE06 levels in VASP, 4 runs (103 atoms): 96 to 214 s each on 16 vCPUs (AMD EPYC).", "r²SCAN optical spectrum in VASP, 4 runs (103 atoms): 327 to 571 s each on 16 vCPUs (AMD EPYC, Intel Xeon)."]}